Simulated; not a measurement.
{"formula": "Sr2Pt3ZnSi4", "space_group": "P-4m2", "property": "pair of antisites", "of": {"defect": "Pt and Zn on each other's sites", "charge": 0}, "method": {"name": "r²SCAN supercell, relaxed in a fixed cell", "program": "dft", "known_error": "It wasn't checked against measurement; in our tests larger cells changed it by up to 0.52 eV, and may change it by more where the two atoms aren't neighbours or leave their sites."}, "notes": ["Two nearby atoms of unlike elements, from among Pt, Si, Sr and Zn, were exchanged in a supercell of 50 atoms that repeats every 9.6 Å, and all atoms were relaxed in the fixed cell.", "An element's sites are numbered in the order in which the structure lists them.", "The values leave out spin–orbit coupling."], "values": {"energy_to_exchange_two_nearby_atoms_eV": -0.26}, "structure": {"cell": {"a": 4.281, "c": 10.04}, "sites": [["Sr", "2g", 0, 0.5, 0.251], ["Pt", "1a", 0, 0, 0], ["Pt", "2g", 0, 0.5, 0.6188], ["Zn", "1b", 0.5, 0.5, 0], ["Si", "1c", 0.5, 0.5, 0.5], ["Si", "1d", 0, 0, 0.5], ["Si", "2g", 0, 0.5, 0.8655]], "relaxed_in": "r²SCAN", "starting_structure": "a calculated one from the Alexandria database"}, "ground_state": {"method": "r²SCAN", "program": "dft", "energy_above_hull_meV_per_atom": 9, "magnetic_order": "none"}, "notes_on_the_results": {"notes": ["The cheapest pair that stays exchanged is Pt1–Zn (3.03 Å), whose exchange takes −0.26 eV. Since that is below zero, the crystal is lower with some atoms exchanged than in this order.", "The mean distance to the atoms that were nearest to each site goes from 2.53 to 2.61 Å with Zn on Pt1's site (4 Si) and from 2.53 to 2.48 Å with Pt on Zn's site (4 Si).", "A learned potential (PET-OMat) gave DFT its first guesses, and found no other low minimum by pushing the atoms around this pair, leaving aside any in which it goes back. Also relaxed: Si3–Zn (2.53 Å), 0.61 eV higher; Pt2–Zn (4.38 Å), 0.76 eV higher; Sr–Zn (5.41 Å) from its first guess, 3.54 eV higher; Sr–Zn (5.41 Å) from a pushed guess, 3.66 eV higher; Si3–Sr (3.24 Å), 4.04 eV higher; Si2–Sr (3.29 Å), 4.37 eV higher. Part of that comparison is only on the relaxation's coarser k-points. Sr–Zn (3.31 Å), Pt1–Sr (3.31 Å), Pt2–Sr (3.30 Å) and Si1–Sr (3.29 Å) don't count, since on relaxing one of the two atoms goes back to its own site. Further pairs were relaxed only with that potential, which puts Si1–Zn (5.02 Å), Si2–Zn (5.86 Å), Pt1–Si3 (2.53 Å) and 10 more higher, though it can misrank them."]}, "run_times": {"this_property": ["The learned potential PET-OMat, relaxations of a supercell with an antisite pair, 2 runs (50 atoms): 39 s (18 defect positions) and 70 s (5 defect positions) on 16 vCPUs (AMD EPYC).", "r²SCAN relaxation in a fixed cell, 13 runs (50 atoms, 18 k-points): from 33 s (4 steps) to 2.0 min (19 steps) on 16 vCPUs (AMD EPYC), summing to 15 min.", "r²SCAN single point, 26 runs (50 atoms): from 44 s (18 k-points, spin-polarised) to 4.8 min (180 k-points) on 16 vCPUs, summing to 38 min.", "r²SCAN single point, 2 runs (10 atoms): 15 s (90 k-points) and 1.9 min (900 k-points) on 4 vCPUs (AMD EPYC).", "Together these used 15 vCPU-hours.", "Its runs, timed or not, include those on the perfect crystal."]}}